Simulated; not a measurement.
{"formula": "Tl2CuCrBr6", "space_group": "Fm-3m", "property": "band gap", "method": {"name": "HSE06, without phonons or spin–orbit coupling, but for the values that name the coupling", "program": "dft", "known_error": "In our tests on 44 magnetic insulators of 3d metals, HSE06 missed the measured gap, mostly an edge of absorption, by 0.7 eV on average, and was usually too wide."}, "notes": ["Whether the gap is direct is judged in the zone of the magnetic cell, which is twice as large as the crystal's primitive cell and folds its bands.", "That is with the moments along c, and is only an estimate, since a magnet's band edges may be other states in the two methods.", "The remaining notes are on the crystal's structure and ground state.", "r²SCAN binds monovalent Cu in halides too weakly against divalent Cu and the metal, by 0.3 to 0.5 eV for each Cu atom in our tests against measurement. So it makes the real CuCl, CuBr and CuI unstable, and halides with less Cu too stable.", "r²SCAN+U+rVV10 can choose the wrong magnetic order, or give one to a crystal that really has none."], "caution": "The crystal's structure or ground state is in some doubt; see the notes after the results.", "structure": {"cell": {"a": 10.228}, "sites": [["Tl", "8c", 0.25, 0.25, 0.25], ["Cu", "4a", 0, 0, 0], ["Cr", "4b", 0.5, 0.5, 0.5], ["Br", "24e", 0.2526, 0, 0]], "relaxed_in": "r²SCAN+U+rVV10 (U = 1 eV on Cr)", "starting_structure": "a calculated one from the Open Quantum Materials Database"}, "values": {"band_gap_eV": 1.56, "gap_type": "indirect", "least_direct_gap_eV": 2.03, "band_gap_with_spin_orbit_eV": 1.53, "sizes_of_the_largest_moments_within_atomic_spheres_μB": {"Cr": 3.02}}, "ground_state": {"method": "r²SCAN+U+rVV10", "program": "dft", "energy_above_hull_meV_per_atom": 39, "band_gap_eV": 0.71, "band_gap_with_spin_orbit_eV": 0.69, "magnetic_order": "antiferromagnetic"}, "notes_on_the_results": {"notes": ["The gap with spin–orbit coupling is HSE06's, less the 0.03 eV that the coupling takes from the gap in r²SCAN+U+rVV10 on this structure.", "The remaining notes are on the crystal's structure and ground state.", "In its magnetic order, a distortion strains the crystal by up to 0.5% and shifts atoms by up to 0.02 Å, which is averaged out in the structure that is given."]}, "run_times": {"this_property": ["HSE06 single point with band energies (20 atoms, 18 k-points, bands at 5 k-points, spin-polarised): 54 s on 16 vCPUs (Intel Xeon)."]}}